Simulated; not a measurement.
{"formula": "Eu2PdAuIn4", "space_group": "Amm2", "property": "Bader charges", "method": {"name": "r²SCAN, with Bader's analysis of the density", "program": "our DFT code", "known_error": "In our tests on over 100 crystals, our DFT code's and VASP's mean charges of an element differed by 0.01 e in the median, and by about 0.3 e at most, in perchlorates, where our DFT code's match a calculation with all the electrons."}, "notes": ["A Bader charge is not an oxidation state: in a salt it's usually smaller, and in an alloy it also counts how the atoms share the space.", "Our own script averages the atoms' charges, and gives any maximum of the density on a bond between two like atoms of a non-metal or metalloid to those atoms.", "Electrons between the atoms, as in an electride, count as an atom's unless the density has a maximum there.", "The values leave out spin–orbit coupling.", "The remaining notes are on the crystal's structure and ground state.", "r²SCAN puts Eu's filled 4f levels too high, which narrows the gap of a compound of divalent Eu or closes it, and its volume can be 5% too small.", "r²SCAN can choose the wrong magnetic order in a metal."], "caution": "The crystal's structure or ground state is in some doubt; see the notes after the results.", "structure": {"cell": {"a": 7.71, "b": 4.595, "c": 10.894}, "sites": [["Eu", "2a", 0, 0, 0], ["Eu", "2b", 0.5, 0, 0.1396], ["Pd", "2a", 0, 0, 0.2817], ["Au", "2b", 0.5, 0, 0.853], ["In", "4c", 0.1938, 0, 0.7097], ["In", "4c", 0.2982, 0, 0.4263]], "relaxed_in": "r²SCAN", "starting_structure": "a calculated one from the Open Quantum Materials Database"}, "values": {"mean_charges_e": {"Eu": 1.28, "Pd": -1.07, "Au": -1.31, "In": -0.05}, "mean_basin_volumes_Å3": {"Eu": 21.2, "Pd": 23.9, "Au": 27.1, "In": 24.9}}, "ground_state": {"method": "r²SCAN", "program": "our DFT code", "energy_above_hull_meV_per_atom": 3, "magnetic_order": "ferromagnetic"}, "notes_on_the_results": {"notes": ["The remaining notes are on the crystal's structure and ground state.", "Spin–orbit coupling takes the ground state's density of states at the Fermi level from 0.62 to 0.84 per eV per atom. So large a change may come from a sharp peak, and is then unreliable."]}, "run_times": {"this_property": ["Our DFT code, r²SCAN single point with Bader charges (8 atoms, 576 k-points, spin-polarised): 2.0 min on 16 vCPUs (Intel Xeon)."]}}